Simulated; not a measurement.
{"title": "HF breaking the Si–C back bond of (*C)₂SiF₂, on 4H-SiC(0001), with one H on each top Si atom (after 1 HF)", "sort": "cleavage of a back bond", "process": "chemical etching, by neutral molecules or atoms in a vacuum, with no ions, light or solvent", "equation": "(*C)₂SiF₂ + HF(g) → (*C)SiF₃ + *CH", "notation": "A star marks an atom that is bound to the rest of the solid, a dot a dangling bond, and (g) one molecule or atom in the gas.", "surface": "4H-SiC(0001), with one H on each top Si atom. On the reacting Si atom, F took the place of H. The surface had already been through (*C)₃SiF + HF(g) → (*C)₂SiF₂ + *CH. Each earlier step gave the lowest such product that a search found, whatever its barrier.", "molecules": ["HF, hydrogen fluoride"], "series": [{"series": "A molecule breaks one of a surface atom's bonds (the etchant: HF; the surface: 4H-SiC(0001), with one H on each top Si atom; the site: 1; the bond: to *C (a back bond); the atom's end groups: F₂; the atom's bonds to the solid: 2; the earlier steps: 1 × HF)", "what_changes": "the proton's relay", "here": "none"}, {"series": "A molecule breaks one of a surface atom's bonds (the etchant: HF; the proton's relay: none; the atom's end groups: F₂; the atom's bonds to the solid: 2; the earlier steps: 1 × HF; the kind of bond: one to the solid)", "what_changes": "the surface and its site, and where an atom has unlike bonds the one that breaks", "here": "4H-SiC(0001), with one H on each top Si atom; site 1; (*C)₂SiF₂; bond to *C (a back bond)"}, {"series": "A molecule breaks one of a surface atom's bonds (the etchant: HF; the proton's relay: none; the surface: 4H-SiC(0001), with one H on each top Si atom; the site: 1; the atom's end groups at first: F; the kind of bond: one to the solid; the earlier steps' gas: HF)", "what_changes": "the number of earlier steps on that atom", "here": "1, (*C)₂SiF₂, bond to *C (a back bond)"}], "method": {"slab": "The slab was cut from the bulk crystal, with 4 bilayers and an H-capped back. The lowest bilayer and its H are held. For this record DFT relaxed all but the 36 held atoms of the slab's 122 (Si₄₈C₄₈H₂₄F₂), in a periodic cell of 10.65 by 10.65 Å at 120° (0.98 nm²) that is 27.5 Å high. The cell's sides and the held atoms' places were set beforehand, with our DFT code, another plane-wave PAW code.", "dft": "Plane-wave PAW DFT in VASP 6.6.1, with a cutoff of 500 eV, the Γ point alone, Gaussian smearing of 0.01 eV and a dipole correction. Each gas is one molecule in a box, at the same cutoff. The PAW datasets are VASP's C_GW_new, F_GW_new, H_GW and Si, whose projectors are applied in real space on slabs. Structures were converged on r²SCAN+rVV10's own forces, to 0.03 eV/Å unless a doubt says otherwise, by our optimiser, in which a learned potential only chooses the next point. Each energy is then a single point from a fresh start, with its total moment held at a whole number. Where a closed shell on a slab had orbitals that polarise easily, or a narrow gap, a start with opposed moments was tried too, and a triplet if that won, if the gap was narrow or, in r²SCAN+rVV10, if one atom had filled and empty levels close together. A molecule with a small gap was tried at other total moments. Other methods began from r²SCAN+rVV10's moments, and on a slab kept an open shell's total. The lowest state is given, and that search can miss a lower one. The values in HSE06-D3(BJ), rev-vdW-DF2 and RPBE are such single points on r²SCAN+rVV10's structures, and not those methods' own minima or saddles. RPBE has no dispersion term, so can put a state that dispersion binds, as it does a large adsorbed molecule, far too high. Short launches in RPBE start each run, seed its spins, and print the charges of r²SCAN+rVV10's orbitals, which they then hold still. Their energies and forces, of which VASP can warn, aren't used. HSE06's exact exchange is on VASP's coarser grid (PRECFOCK = Fast), which by an estimate puts about 1% of such cases off by 0.02 to 0.05 eV, or over 10% of a small value.", "search": "Paths were searched with the potential PET-MAD (PET-MAD-S 1.6, learned from r²SCAN without spin), with D3(BJ) added. From 2 choices of reacting atoms it relaxed 96 poses with the bonds half made, tried to climb from 2 of them to saddles, and drove the bonds from 10 other starts, and found 8 paths, repeats included. 2 of the lowest paths were then tried in DFT. The record gives one that runs downhill from the gas if there is one, and otherwise the lowest, preferring those without side reactions. Each saddle has a negative curvature in DFT, and was followed down on both sides. A lower path, or another reaction altogether, may exist. Any barrier between the gas and the path's start wasn't searched for in DFT. Beside those counts, a second search from 22 new starts, with another learned potential, offered DFT one further path. The lowest product was also sought by a second search, from new starts.", "zero_point_terms": "They are harmonic, from the vibrations of 10 atoms at and around the reacting bonds, with all the others held. DFT's are from central differences of 0.03 Å, which soften the turning of an X–H, so that a free H₂'s or HF's reads up to about 200i cm⁻¹. "}, "known_errors": ["Where 17 saddles from the same search were set against experiments, mostly for small molecules on silicon and metals, r²SCAN+rVV10's energy from the gas was off by 0.38 eV on average (70% of their mean size), and too low in 16. Against seven measured activation energies of eliminations from silanes, halodisilanes and germanes in the gas, r²SCAN+rVV10 with zero-point terms was off by 0.18 eV on average (8%), and missed our mark on the changes between like reactions (0.28 eV off, or about 100% of their mean size). On those molecules ωB97M-V (7%) and CCSD(T) (5%) met our marks. The highest step of one atom's removal didn't predict the measured activation energies of eight whole etches of Si and SiO₂, and missed our mark. Three of those, all by halogens or their atoms, had a stage for which no path to a stable product was found, and the other five were off by 0.8 eV on average (about 80%). These checks, and any counts of repeated searches, are from calculations in our DFT code, another code. The quickest 26 of 28 steps that were searched afresh in both codes had the same sort of outcome, though in one a search found only a part of the path. Their r²SCAN+rVV10 barriers and other energies differed by a mean 0.018 eV (under 2%), and by at most 0.05 eV but for two reaction energies (0.13 and 0.28 eV), whose searches probably found different products. The other 2 weren't compared.", "In a random 44 steps with a whole barrier, a harder search from another seed moved that by a mean 0.04 eV (3%), and lowered no highest saddle by over 0.05 eV, but in two it found only a barrier 0.3 or 0.5 eV (5 or 48%) higher. Of eight with a partial or stray path, it lowered one by 1.05 eV (75% of those barriers' mean). Of 11 with no barrier, it gave a saddle in one. ", "Energies are electronic ones, extrapolated to no smearing, with no zero-point, thermal or entropy terms and no spin–orbit coupling. They hold for this slab and coverage, and the slab's size wasn't varied for this case.", "A surface that earlier steps prepared may not be in its lowest form. ", "An earlier step can leave the site far uphill, by up to 4 eV on diamond and SiC and about 1 eV on H-ended (110) faces of Si and Ge. The next step can relieve that strain, which may then be half or more of its reaction energy."], "doubts": ["Some of these results are doubtful; see the notes after them."], "reacting_bonds": {"mechanism_searched": "The reacting Si atom gains F, and the C atom from which it parts gains H.", "site_and_mechanism": "directly", "bonds_to_form": ["Si85–F123", "C82–H124"], "bonds_to_break": ["F123–H124", "Si85–C82"]}, "outcome": "One saddle was found on the path.", "values": [{"quantity": "barrier", "definition": "The energy of the saddle less that of the path's start.", "eV": {"r²SCAN+rVV10": 2.05, "HSE06-D3(BJ)": 2.2, "rev-vdW-DF2": 2.05, "RPBE": 2.41}, "agreement": "The slab's 3 methods with dispersion span 0.15 eV, or 7% of r²SCAN+rVV10's value.", "zero_point_term_to_add_eV": {"r²SCAN+rVV10": -0.09}}, {"quantity": "saddle's energy from the gas", "definition": "The energy of the saddle less that of the reactants apart. It's negative where the saddle lies below the gas's level.", "eV": {"r²SCAN+rVV10": 1.83, "HSE06-D3(BJ)": 2.01, "rev-vdW-DF2": 1.86, "RPBE": 2.37}, "agreement": "The slab's 3 methods with dispersion agree on the sign, and span 0.18 eV, or 10% of r²SCAN+rVV10's value. RPBE, without dispersion, has the same sign as r²SCAN+rVV10.", "zero_point_term_to_add_eV": {"r²SCAN+rVV10": -0.04}}, {"quantity": "reverse barrier", "definition": "The energy of the saddle less that of the path's end.", "eV": {"r²SCAN+rVV10": 2.79, "HSE06-D3(BJ)": 2.78, "rev-vdW-DF2": 2.61, "RPBE": 2.86}, "agreement": "The slab's 3 methods with dispersion span 0.18 eV, or 6% of r²SCAN+rVV10's value.", "zero_point_term_to_add_eV": {"r²SCAN+rVV10": -0.18}}, {"quantity": "adsorption energy", "definition": "The energy of the path's start less that of the reactants apart. It's negative where the gas binds, before it reacts. Only places near the reacting sites were searched.", "eV": {"r²SCAN+rVV10": -0.22, "HSE06-D3(BJ)": -0.2, "rev-vdW-DF2": -0.2, "RPBE": -0.04}, "agreement": "The slab's 3 methods with dispersion agree on the sign, and span 0.02 eV, or 9% of r²SCAN+rVV10's value. RPBE, without dispersion, has the same sign as r²SCAN+rVV10.", "zero_point_term_to_add_eV": {"r²SCAN+rVV10": 0.05}}, {"quantity": "reaction energy", "definition": "The energy of the path's end less that of the reactants apart. It's negative where the step releases energy. The product is the minimum in which this path ends, and may not be the lowest.", "eV": {"r²SCAN+rVV10": -0.97, "HSE06-D3(BJ)": -0.77, "rev-vdW-DF2": -0.75, "RPBE": -0.49}, "agreement": "The slab's 3 methods with dispersion agree on the sign, and span 0.22 eV, or 23% of r²SCAN+rVV10's value. RPBE, without dispersion, has the same sign as r²SCAN+rVV10.", "zero_point_term_to_add_eV": {"r²SCAN+rVV10": 0.15}}], "rate_constants": {"about": "log₁₀ of rates in s⁻¹ over one saddle at one site, by harmonic transition-state theory. Each takes its method's energies, and r²SCAN+rVV10's quantum vibrations of the atoms that the zero-point terms cover, with those under 50 cm⁻¹ raised to that. The spread is that of the methods with dispersion. It isn't the whole error, since tunnelling, other paths, anharmonic motion and the other atoms' entropy are left out. None is given where a barrier is too low for the theory, or from a molecule that the method binds by under 3kT. They haven't been checked against measurements, and aren't rates of growth or etching.", "tables": [{"of": "From the gas over the saddle. It's for a free site and an ideal gas at 1 Torr, and holds while adsorbed molecules mostly desorb again. None is given where they would mostly fill the site.", "rates": [{"celsius": 25, "log10_per_second": {"r²SCAN+rVV10": -27.5, "HSE06-D3(BJ)": -30.6, "rev-vdW-DF2": -28.1, "RPBE": -36.7}, "spread_in_decades": 3.1}, {"celsius": 250, "log10_per_second": {"r²SCAN+rVV10": -14.7, "HSE06-D3(BJ)": -16.4, "rev-vdW-DF2": -15.0, "RPBE": -19.9}, "spread_in_decades": 1.7}, {"celsius": 600, "log10_per_second": {"r²SCAN+rVV10": -7.7, "HSE06-D3(BJ)": -8.8, "rev-vdW-DF2": -7.9, "RPBE": -10.9}, "spread_in_decades": 1.1}]}, {"of": "From the path's start over the saddle. The molecule can desorb instead, so this doesn't rank gases by how readily they react.", "rates": [{"celsius": 25, "log10_per_second": {"r²SCAN+rVV10": -21.7, "HSE06-D3(BJ)": -24.4, "rev-vdW-DF2": -21.9, "RPBE": null}, "spread_in_decades": 2.7}, {"celsius": 250, "log10_per_second": {"r²SCAN+rVV10": -7.7, "HSE06-D3(BJ)": -9.2, "rev-vdW-DF2": -7.8, "RPBE": null}, "spread_in_decades": 1.5}]}, {"of": "Backwards from the path's end over the saddle.", "rates": [{"celsius": 25, "log10_per_second": {"r²SCAN+rVV10": -31.3, "HSE06-D3(BJ)": -31.1, "rev-vdW-DF2": -28.3, "RPBE": -32.5}, "spread_in_decades": 3.0}, {"celsius": 250, "log10_per_second": {"r²SCAN+rVV10": -12.1, "HSE06-D3(BJ)": -12.0, "rev-vdW-DF2": -10.4, "RPBE": -12.8}, "spread_in_decades": 1.7}, {"celsius": 600, "log10_per_second": {"r²SCAN+rVV10": -1.8, "HSE06-D3(BJ)": -1.7, "rev-vdW-DF2": -0.8, "RPBE": -2.2}, "spread_in_decades": 1.0}]}]}, "notes": ["A separate search over sites and conformers found no product of this equation alone that lies more than 0.05 eV below this path's."], "states": {"about": "All of these are r²SCAN+rVV10's, unless a key names another method. An atom's number is its place in the cell, and a bonded neighbour is any atom within about 1.3 times the sum of the covalent radii, which at a saddle can be a mere contact. Energies count from the surface before the step, with any arriving gas far away. An imaginary wavenumber is from DFT's curvature along a direction that the optimiser's model gave, so its size is roughly a lower limit. Stiff vibrations are the harmonic ones above 1300 cm⁻¹, of the atoms around the reacting bonds alone. A slab's gap and edges are those of the whole thin slab at its k-points, surface states and underside included, so they aren't the material's own. Where a molecule has no bound empty level, its LUMO is a state of its box. The dipole is the whole cell's, and is positive where its positive end is on top. Bader's charges are from VASP's smooth valence density, in basins that critic2 found, and in tests lay up to 0.23 e from those of our DFT code (about 6% of Si's, and 10% of H's). ", "in_order": [{"state": "the surface before the step", "is": "a minimum", "lengths_Å": {"Si85–C82": 1.87}, "stiff_vibrations_per_cm": [2189, 2233, 3104], "bonded_neighbours_Å": {"C82": "Si85 1.87, Si96 1.89, Si94 1.91, Si70 1.96", "Si85": "F121 1.60, F120 1.61, C82 1.87, C83 1.87, H122 1.88"}, "bader_charges_e": {"C82": -2.71, "Si85": 2.98}, "gap_eV": {"r²SCAN+rVV10": 2.78, "HSE06-D3(BJ)": 3.38}, "band_edges_from_the_vacuum_eV": {"r²SCAN+rVV10": {"highest_filled": -6.38, "lowest_empty": -3.6}, "HSE06-D3(BJ)": {"highest_filled": -6.77, "lowest_empty": -3.4}}, "dipole_e_Å": -1.17}, {"state": "the arriving gas", "is": "a molecule of HF", "lengths_Å": {"F123–H124": 0.92}, "stiff_vibrations_per_cm": [4055], "bonded_neighbours_Å": {"F123": "H124 0.92", "H124": "F123 0.92"}, "bader_charges_e": {"F123": -0.77, "H124": 0.77}, "homo_lumo_gap_eV": {"r²SCAN+rVV10": 9.72, "HSE06-D3(BJ)": 10.73}}, {"state": "the path's start", "is": "a minimum", "energy_eV": -0.22, "lengths_Å": {"Si85–F123": 3.76, "C82–H124": 3.69, "F123–H124": 0.93, "Si85–C82": 1.87}, "stiff_vibrations_per_cm": [2212, 2244, 3097, 3905], "bonded_neighbours_Å": {"C82": "Si85 1.87, Si96 1.89, Si94 1.91, Si70 1.96", "Si85": "F121 1.60, F120 1.63, C82 1.87, C83 1.87, H122 1.87", "F123": "H124 0.93", "H124": "F123 0.93"}, "bader_charges_e": {"C82": -2.71, "Si85": 2.98, "F123": -0.78, "H124": 0.76, "sum over the atoms from the gas": -0.02}, "gap_eV": {"r²SCAN+rVV10": 2.77, "HSE06-D3(BJ)": 3.38}, "dipole_e_Å": -1.4}, {"state": "the saddle", "is": "a saddle", "energy_eV": 1.83, "lengths_Å": {"Si85–F123": 1.88, "C82–H124": 1.46, "F123–H124": 1.12, "Si85–C82": 2.15}, "angles_deg": {"H124–F123–Si85": 73, "C82–Si85–F123": 76, "F123–H124–C82": 150, "Si85–C82–H124": 60}, "imaginary_wavenumber_per_cm": 870, "stiff_vibrations_per_cm": [1734, 2192, 2229, 2940], "bonded_neighbours_Å": {"C82": "Si94 1.90, Si96 1.96, Si70 2.02, Si85 2.15", "Si85": "F120 1.60, F121 1.62, F123 1.88, H122 1.86, H124 1.89, C83 1.89, C82 2.15", "F123": "H124 1.12, Si85 1.88", "H124": "F123 1.12, Si96 1.86, Si85 1.89"}, "bader_charges_e": {"C82": -2.5, "Si85": 2.99, "F123": -0.78, "H124": 0.52, "sum over the atoms from the gas": -0.26}, "gap_eV": {"r²SCAN+rVV10": 2.75, "HSE06-D3(BJ)": 3.36}, "dipole_e_Å": -1.23, "other_bonds_since_the_reactants": "Si96–H124 formed"}, {"state": "the path's end", "is": "a minimum", "energy_eV": -0.97, "lengths_Å": {"Si85–F123": 1.58, "C82–H124": 1.08, "F123–H124": 3.07, "Si85–C82": 3.48}, "stiff_vibrations_per_cm": [2191, 2242, 3073, 3174], "bonded_neighbours_Å": {"C82": "H124 1.08, Si96 1.86, Si94 1.86, Si70 1.87", "Si85": "F120 1.58, F123 1.58, F121 1.58, C83 1.88", "F123": "Si85 1.58", "H124": "C82 1.08"}, "bader_charges_e": {"C82": -2.1, "Si85": 3.13, "F123": -0.85, "H124": 0.02, "sum over the atoms from the gas": -0.83}, "gap_eV": {"r²SCAN+rVV10": 2.81, "HSE06-D3(BJ)": 3.42}, "dipole_e_Å": -1.22, "other_bonds_since_the_reactants": "Si85–H122 parted"}]}, "structures": {"about": "Positions in Å of the reacting groups and the atoms that hold them, with the vacuum along +z. The minima and saddles are r²SCAN+rVV10's. The slab is periodic in its plane, so two bonded atoms may be printed a cell apart.", "the path's start": "Si70 7.10 3.10 12.84; C82 7.03 3.08 14.80; C83 7.03 6.14 14.80; Si85 7.41 4.61 15.80; Si94 5.19 3.00 15.29; Si96 7.97 1.53 15.32; F120 6.36 4.61 17.05; F121 8.65 4.61 16.80; H122 8.90 4.61 14.67; F123 6.67 2.61 18.89; H124 6.52 3.40 18.44", "the saddle": "Si70 7.12 3.09 12.88; C82 7.06 3.08 14.89; C83 7.00 6.20 14.79; Si85 7.53 4.86 16.01; Si94 5.21 3.03 15.33; Si96 7.99 1.39 15.24; F120 6.36 4.77 17.10; F121 8.60 5.75 16.85; H122 8.86 4.51 14.76; F123 8.35 3.48 16.99; H124 7.77 2.99 16.16", "the path's end": "Si70 7.08 3.05 12.77; C82 7.00 2.96 14.64; C83 7.04 6.26 15.02; Si85 7.37 5.68 16.78; Si94 5.24 3.03 15.26; Si96 7.98 1.52 15.28; F120 6.75 4.29 17.19; F121 6.81 6.67 17.88; H122 8.89 4.70 15.00; F123 8.88 5.49 17.19; H124 7.46 3.88 14.99"}, "notes_on_the_results": {"doubts": ["It ends on a hexagonally stacked bilayer, which is one of this polytype's two sorts of terrace.", "By the path's end, Si85–H122 parted too. The equation doesn't show that, and the energies include it."]}, "run_times": ["r²SCAN+rVV10 relaxation in VASP, with the learned potential PET-MAD choosing the steps, 2 runs (120 atoms): 314 to 325 s each on 16 vCPUs (AMD EPYC).", "r²SCAN+rVV10 single point in VASP, after a rough start in RPBE, 11 runs (120 to 124 atoms): 199 to 2,800 s each on 32 vCPUs (AMD EPYC).", "search for the lowest product with the learned potential PET-MAD and D3(BJ), 2 runs (122 to 124 atoms): 351 to 381 s each on 16 vCPUs (AMD EPYC, Intel Xeon).", "r²SCAN+rVV10 relaxation of a molecule in VASP, with the learned potential PET-MAD choosing the steps (2 atoms): 112 s on 8 vCPUs (AMD EPYC).", "r²SCAN+rVV10 single point of a molecule in VASP, after a rough start in RPBE (2 atoms): 94 s on 8 vCPUs (AMD EPYC).", "r²SCAN+rVV10 relaxation in VASP, with the learned potential PET-MAD choosing the steps, 6 runs (122 to 124 atoms): 193 to 356 s each on 32 vCPUs (AMD EPYC, Intel Xeon).", "relaxations with the learned potential PET-MAD and D3(BJ) (122 atoms): 279 s on 8 vCPUs (AMD EPYC).", "search for the step's paths with the learned potential PET-MAD and D3(BJ) (124 atoms): 3,284 s on 16 vCPUs (AMD EPYC).", "starts for a second search with the learned potential PET-MAD and D3(BJ) (124 atoms): 187 s on 8 vCPUs (Intel Xeon).", "searches for saddles and their ends with a learned potential, and not DFT (124 atoms): 43 s on one shared H100.", "single points on a second search's paths with the learned potential PET-MAD and D3(BJ) (124 atoms): 31 s on 4 vCPUs (Intel Xeon).", "r²SCAN+rVV10 search for saddles and their ends in VASP, with the learned potential PET-MAD choosing the steps (124 atoms): 2,890 s on 32 vCPUs (AMD EPYC).", "first guesses at the step's saddles with the learned potential PET-MAD and D3(BJ) (124 atoms): 239 s on 16 vCPUs (Intel Xeon).", "relaxations with a learned potential, and not DFT (124 atoms): 43 s on one shared H100.", "checks of the proposed structures with the learned potential PET-MAD and D3(BJ) (124 atoms): 18 s on 8 vCPUs (AMD EPYC).", "rev-vdW-DF2 single point of a molecule in VASP, after a rough start in RPBE (2 atoms): 34 s on 8 vCPUs (AMD EPYC).", "RPBE single point of a molecule in VASP, after a rough start in RPBE (2 atoms): 20 s on 8 vCPUs (AMD EPYC).", "HSE06-D3(BJ) single point of a molecule in VASP, after a rough start in RPBE (2 atoms): 30 s on 8 vCPUs (AMD EPYC).", "rev-vdW-DF2 single point in VASP, after a rough start in RPBE, 4 runs (122 to 124 atoms): 113 to 271 s each on 16 vCPUs (AMD EPYC).", "RPBE single point in VASP, after a rough start in RPBE, 4 runs (122 to 124 atoms): 112 to 185 s each on 16 vCPUs (AMD EPYC).", "HSE06-D3(BJ) single point in VASP, after a rough start in RPBE, 4 runs (122 to 124 atoms): 216 to 422 s each on 32 vCPUs (AMD EPYC).", "r²SCAN+rVV10 force constants by finite differences in VASP, 4 runs (122 to 124 atoms): 2,710 to 4,066 s each on 32 vCPUs (AMD EPYC).", "r²SCAN+rVV10 force constants by finite differences in VASP (2 atoms): 263 s on 8 vCPUs (AMD EPYC)."]}